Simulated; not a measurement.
{"material": "amorphous SiO₂/largely crystalline HfO₂ with an oxide layer of 50% Ga and 50% Yb", "family": "dipole layers between amorphous silica and largely crystalline hafnia", "design": {"dopant": "Ga", "codopant": "Yb", "share": 50}, "added_cations_1e14_per_cm2": {"Ga": 3.63, "Yb": 3.63}, "method": "Learned potentials made this structure. NEP89 quenched the two films, and PET-MAD relaxed them, and then, with every mass set to 25 u, melted the middle of the stack at 5000 K, held it at 3200 K for 4.5 ps, cooled it to 1400 K in 9 ps and then to 100 K, and relaxed it. r²SCAN in VASP at 420 eV (PAW, Γ point, dipole correction) then relaxed it for up to 12 steps, towards 0.12 eV/Å. Atoms tagged 0 stayed where the potentials put them, and those tagged 2 moved as one body. A threshold shift is the vacuum step of a blank, which is the same stack with a layer of HfO₂, less this stack's. The learned potential is poor for open 4f shells, so it melted Lu in place of Yb, and only the DFT relaxation tells the two apart. There Yb is trivalent, with its 4f electrons held in the core, so their levels are left out of the gap. Our DFT code has no PAW file of Eu, Gd or Yb with 4f in the core, so VASP calculated these cells. The undoped ones are our DFT code's.", "check_against_measurements": "This method missed its check: for six elements, differences between mean shifts were 0.32 V off, where 0.25 was allowed and predicting no change gives 0.44. That supports a large change's direction, and not its size. The other quantities are unchecked. No measured shift was compared for Ga. No measured shift was compared for Yb.", "limits": "There is no silicon channel, gate metal or fixed charge, and the layer was put at the interface by hand. The potentials have no explicit long-range electrostatics. PET-MAD's energies favour large dipoles more than r²SCAN's do, so it probably exaggerates differences between layers. The slab's free faces can set its gap. The melt's height is fixed by an assumed volume for each oxide, which the added thickness mostly repeats.", "note": "This is one small glass. Its step scatters from glass to glass by 0.6 to 1.2 V, depending on the layer, so only the mean of many is a prediction. A state's shares are of its weight inside VASP's PAW spheres, and another division would give other shares.", "zero_of_the_shifts": "The blank only adds HfO₂ to HfO₂, which should shift nothing, yet its vacuum step lies 0.26 ± 0.05 V from that of the stack with no layer, for an unknown cause. So the zero of these shifts is unsure by about that much, and those from the blank were mostly more negative than the measured ones.", "threshold_shift_of_all_cells_V": {"mean": 0.029, "standard_error": 0.077, "cells": 128, "mean_from_the_stack_with_no_layer": 0.294}, "r2SCAN": {"vacuum_step_hafnia_less_silica_eV": 0.398, "slab_gap_eV": 2.725, "highest_filled_state_shares": {"O": 0.94, "Si": 0.0, "Hf": 0.06, "Yb": 0.0, "Ga": 0.0}, "lowest_empty_state_shares": {"O": 0.42, "Si": 0.07, "Hf": 0.02, "Yb": 0.08, "Ga": 0.4}, "threshold_shift_V": -2.075, "largest_force_left_eV_per_angstrom": 0.171, "dopants": {"Ga": {"effective_coordination_number": 3.96, "oxygen_bond_angstrom": 1.869, "share_of_its_oxygens_on_Si": 0.53, "share_of_its_oxygens_on_Hf": 0.47}, "Yb": {"effective_coordination_number": 4.68, "oxygen_bond_angstrom": 2.196, "share_of_its_oxygens_on_Si": 0.67, "share_of_its_oxygens_on_Hf": 0.48}}, "Si_O_Si_bridges": 37, "oxygens_on_one_Si": 22, "O_O_bonds": 0}, "structure_from_the_learned_potentials": {"cell_angstrom": [10.5, 10.5, 29.0], "elements": "O O O O Si O O Si Si Si O O Si O O O O Si Si O O O O O Si Si O Si O O O O O Si Si Si O Si Si Si Si O O O O O O Si O O O O O O O O O O Si Si Si O O Si O O Si O O O Si O O O Hf O O Hf O O O Hf O O Hf O Hf Hf O O O O Hf Hf Hf O O O Hf Hf O O O O O O O Hf Hf Hf Hf O O Hf Hf O O O O Hf O O Hf Hf O Hf O Hf O O O Hf O O O O O O Hf O O O O O O O O Yb O Ga Yb O Yb O O Ga O Ga O O Yb O O Ga", "tags": "01001011111001110110111010011010100000000111001001101010000100000110111021211212122221222112111221122222221111111222111112112112121212122222121111111111111111111111", "positions_angstrom": [[6.782, 2.084, 7.477], [9.268, 6.354, 10.406], [2.41, 1.189, 8.274], [6.141, 0.869, 5.237], [0.082, 9.709, 11.229], [6.708, 7.78, 6.505], [4.546, 8.13, 11.389], [8.438, 10.488, 13.188], [9.85, 4.941, 9.678], [9.301, 8.552, 16.909], [4.833, 4.301, 15.96], [4.824, 8.987, 5.358], [7.979, 6.825, 6.924], [3.953, 2.458, 14.019], [3.061, 9.875, 13.451], [0.672, 4.604, 10.622], [10.348, 5.186, 8.159], [2.303, 0.376, 9.675], [8.492, 7.684, 9.845], [9.706, 1.882, 7.879], [2.103, 3.483, 12.604], [8.573, 1.336, 14.035], [8.631, 3.998, 10.043], [5.014, 4.557, 7.674], [7.455, 1.43, 10.92], [10.426, 5.354, 6.543], [1.465, 5.712, 6.092], [0.787, 4.412, 12.218], [2.28, 9.315, 9.216], [2.702, 5.34, 8.369], [6.82, 2.723, 11.71], [10.083, 3.88, 5.987], [9.847, 4.557, 15.867], [9.359, 0.531, 8.714], [7.016, 2.098, 5.864], [4.957, 0.007, 5.965], [5.346, 5.989, 5.415], [6.513, 0.741, 8.334], [1.21, 9.049, 7.997], [5.143, 7.518, 6.025], [9.977, 2.309, 6.333], [6.956, 7.786, 10.322], [0.852, 0.459, 10.484], [9.41, 8.929, 10.416], [9.336, 6.486, 6.048], [7.905, 10.429, 8.352], [3.439, 0.533, 10.835], [2.366, 6.455, 7.242], [0.948, 1.643, 5.998], [6.079, 5.895, 11.866], [6.172, 1.158, 9.88], [7.331, 5.355, 7.113], [9.152, 7.152, 12.973], [8.602, 1.874, 5.524], [4.075, 3.705, 10.077], [1.222, 7.476, 7.788], [6.362, 3.542, 5.464], [3.753, 7.246, 6.888], [2.174, 0.802, 6.678], [5.567, 7.004, 10.832], [5.979, 4.816, 6.394], [10.334, 9.829, 8.273], [5.356, 10.391, 7.563], [4.13, 4.898, 8.99], [1.809, 9.721, 6.65], [9.938, 10.122, 12.645], [2.427, 3.1, 14.19], [3.577, 0.885, 5.858], [8.909, 1.201, 10.197], [4.825, 6.245, 9.603], [2.683, 9.071, 14.815], [8.545, 7.534, 8.243], [7.7, 5.502, 21.936], [9.891, 3.812, 12.831], [2.448, 6.621, 22.233], [1.651, 6.016, 17.308], [8.288, 3.805, 18.387], [9.45, 1.37, 22.234], [7.723, 9.036, 16.977], [7.698, 8.028, 21.744], [10.232, 8.027, 18.1], [4.198, 4.037, 23.333], [4.19, 2.781, 21.75], [5.949, 7.994, 23.696], [2.448, 1.372, 22.234], [7.669, 4.723, 14.095], [5.95, 6.62, 22.228], [4.198, 9.287, 23.331], [2.451, 5.187, 23.763], [9.291, 6.322, 20.061], [1.275, 8.62, 11.63], [0.695, 8.028, 21.747], [7.494, 5.526, 19.391], [0.783, 0.99, 16.232], [4.37, 2.678, 19.629], [5.952, 5.186, 23.757], [0.696, 2.778, 21.752], [1.455, 7.989, 14.461], [5.632, 8.749, 16.411], [5.95, 1.37, 22.233], [9.449, 2.742, 23.705], [2.446, 7.994, 23.702], [5.948, 10.434, 23.76], [2.45, 10.436, 23.761], [4.198, 0.255, 21.941], [7.698, 2.778, 21.749], [7.563, 1.076, 18.031], [5.088, 2.269, 15.808], [7.621, 2.277, 19.564], [1.01, 2.77, 19.699], [4.288, 7.411, 19.423], [2.834, 4.023, 19.185], [4.351, 6.127, 17.914], [0.698, 9.283, 23.332], [7.699, 9.282, 23.33], [9.45, 10.433, 23.761], [6.102, 3.875, 19.56], [5.813, 0.241, 15.891], [5.959, 6.651, 20.131], [7.897, 0.614, 16.23], [0.258, 4.496, 18.886], [7.699, 0.253, 21.943], [8.903, 3.273, 14.573], [3.256, 4.663, 17.301], [9.448, 7.991, 23.699], [0.589, 6.51, 19.111], [2.369, 6.902, 19.987], [7.7, 4.036, 23.329], [4.84, 8.816, 18.194], [9.448, 5.185, 23.759], [9.467, 7.439, 15.714], [0.699, 4.035, 23.336], [2.576, 1.595, 20.107], [5.948, 2.746, 23.701], [9.605, 1.866, 20.029], [0.699, 0.252, 21.942], [0.701, 5.5, 21.943], [2.448, 2.745, 23.706], [9.451, 6.619, 22.23], [4.19, 8.03, 21.747], [0.978, 2.271, 17.713], [4.198, 5.504, 21.942], [5.852, 1.38, 20.132], [9.437, 2.095, 16.27], [3.958, 8.309, 15.423], [2.176, 10.148, 15.915], [7.348, 6.248, 17.652], [6.657, 5.28, 15.95], [7.886, 9.471, 14.288], [8.125, 7.633, 14.398], [7.853, 4.846, 11.894], [2.304, 4.336, 15.261], [4.568, 2.422, 11.524], [4.157, 2.446, 17.547], [7.39, 0.187, 11.978], [9.864, 3.591, 17.463], [7.014, 2.685, 15.686], [3.262, 9.254, 11.8], [9.83, 10.058, 16.394], [1.096, 5.796, 13.032], [0.822, 6.039, 15.424], [1.276, 2.052, 14.638], [6.508, 7.256, 15.165], [0.45, 7.518, 12.924]]}, "structure_after_r2SCAN": {"cell_angstrom": [10.5, 10.5, 29.0], "elements": "O O O O Si O O Si Si Si O O Si O O O O Si Si O O O O O Si Si O Si O O O O O Si Si Si O Si Si Si Si O O O O O O Si O O O O O O O O O O Si Si Si O O Si O O Si O O O Si O O O Hf O O Hf O O O Hf O O Hf O Hf Hf O O O O Hf Hf Hf O O O Hf Hf O O O O O O O Hf Hf Hf Hf O O Hf Hf O O O O Hf O O Hf Hf O Hf O Hf O O O Hf O O O O O O Hf O O O O O O O O Yb O Ga Yb O Yb O O Ga O Ga O O Yb O O Ga", "tags": "01001011111001110110111010011010100000000111001001101010000100000110111021211212122221222112111221122222221111111222111112112112121212122222121111111111111111111111", "positions_angstrom": [[6.782, 2.084, 7.477], [9.289, 6.257, 10.37], [2.41, 1.189, 8.274], [6.141, 0.869, 5.237], [0.181, 9.626, 11.237], [6.708, 7.78, 6.505], [4.652, 8.066, 11.416], [8.519, 10.378, 13.176], [9.938, 4.866, 9.698], [9.703, 8.294, 16.85], [5.092, 4.045, 15.776], [4.824, 8.987, 5.358], [7.979, 6.825, 6.924], [4.252, 2.284, 13.862], [3.315, 9.793, 13.484], [0.79, 4.556, 10.617], [10.348, 5.186, 8.159], [2.338, 0.356, 9.673], [8.56, 7.621, 9.856], [9.706, 1.882, 7.879], [2.316, 3.308, 12.534], [8.628, 1.233, 14.017], [8.777, 3.866, 10.098], [5.014, 4.557, 7.674], [7.48, 1.348, 10.951], [10.426, 5.354, 6.543], [1.465, 5.712, 6.092], [0.974, 4.257, 12.203], [2.317, 9.302, 9.182], [2.702, 5.34, 8.369], [6.88, 2.655, 11.736], [10.083, 3.88, 5.987], [10.252, 4.332, 15.837], [9.359, 0.531, 8.714], [7.016, 2.098, 5.864], [4.957, 0.007, 5.965], [5.346, 5.989, 5.415], [6.513, 0.741, 8.334], [1.21, 9.049, 7.997], [5.143, 7.518, 6.025], [9.977, 2.309, 6.333], [7.027, 7.759, 10.327], [0.896, 0.405, 10.479], [9.535, 8.825, 10.409], [9.336, 6.486, 6.048], [7.905, 10.429, 8.352], [3.488, 0.502, 10.818], [2.366, 6.455, 7.242], [0.948, 1.643, 5.998], [6.226, 5.812, 11.82], [6.193, 1.128, 9.891], [7.331, 5.355, 7.113], [9.42, 7.064, 12.882], [8.602, 1.874, 5.524], [4.088, 3.677, 10.044], [1.222, 7.476, 7.788], [6.362, 3.542, 5.464], [3.753, 7.246, 6.888], [2.174, 0.802, 6.678], [5.662, 6.948, 10.835], [5.979, 4.816, 6.394], [10.334, 9.829, 8.273], [5.356, 10.391, 7.563], [4.13, 4.898, 8.99], [1.809, 9.721, 6.65], [10.022, 10.1, 12.61], [2.712, 2.86, 14.111], [3.577, 0.885, 5.858], [8.928, 1.137, 10.212], [4.864, 6.216, 9.614], [3.046, 8.888, 14.811], [8.545, 7.534, 8.243], [8.274, 5.135, 21.84], [10.114, 3.613, 12.831], [3.022, 6.254, 22.137], [2.183, 5.814, 17.236], [8.896, 3.491, 18.448], [10.024, 1.003, 22.138], [8.122, 8.781, 16.916], [8.272, 7.661, 21.648], [10.682, 7.721, 17.987], [4.772, 3.671, 23.237], [4.764, 2.414, 21.654], [6.523, 7.627, 23.6], [3.022, 1.006, 22.138], [7.94, 4.604, 14.121], [6.524, 6.253, 22.132], [4.772, 8.92, 23.234], [3.025, 4.82, 23.666], [9.863, 5.998, 19.987], [1.425, 8.597, 11.659], [1.269, 7.661, 21.65], [8.064, 5.198, 19.342], [1.152, 0.731, 16.173], [4.938, 2.35, 19.552], [6.526, 4.819, 23.66], [1.27, 2.412, 21.655], [1.856, 7.776, 14.424], [6.04, 8.594, 16.333], [6.524, 1.003, 22.136], [10.023, 2.376, 23.608], [3.02, 7.628, 23.606], [6.522, 10.067, 23.663], [3.024, 10.069, 23.664], [4.772, -0.112, 21.844], [8.272, 2.411, 21.652], [8.117, 0.767, 18.01], [5.486, 2.076, 15.692], [8.188, 1.952, 19.542], [1.571, 2.482, 19.636], [4.848, 7.05, 19.351], [3.4, 3.702, 19.124], [4.963, 5.739, 17.803], [1.272, 8.916, 23.235], [8.273, 8.916, 23.233], [10.024, 10.066, 23.665], [6.653, 3.538, 19.478], [6.227, 0.085, 15.861], [6.514, 6.306, 20.044], [8.304, 0.389, 16.202], [0.88, 4.244, 18.784], [8.273, -0.114, 21.846], [9.158, 3.126, 14.605], [3.681, 4.388, 17.253], [10.022, 7.624, 23.603], [1.124, 6.264, 19.053], [2.946, 6.55, 19.886], [8.274, 3.669, 23.233], [5.302, 8.475, 18.12], [10.022, 4.818, 23.662], [9.856, 7.226, 15.603], [1.273, 3.668, 23.239], [3.116, 1.292, 20.011], [6.522, 2.379, 23.604], [10.183, 1.535, 19.958], [1.273, -0.115, 21.845], [1.275, 5.133, 21.846], [3.022, 2.378, 23.61], [10.025, 6.252, 22.133], [4.764, 7.663, 21.65], [1.43, 1.995, 17.638], [4.772, 5.137, 21.845], [6.404, 1.051, 20.052], [9.845, 1.85, 16.152], [4.38, 8.17, 15.326], [2.534, 9.877, 15.987], [7.938, 5.902, 17.602], [6.883, 5.099, 16.02], [8.107, 9.283, 14.263], [8.44, 7.427, 14.378], [7.954, 4.699, 11.937], [2.575, 4.06, 15.202], [4.6, 2.416, 11.536], [4.665, 2.179, 17.451], [7.426, 0.089, 11.994], [10.391, 3.328, 17.411], [7.377, 2.605, 15.796], [3.382, 9.224, 11.808], [10.209, 9.806, 16.312], [1.32, 5.621, 13.038], [1.218, 5.836, 15.416], [1.663, 1.712, 14.543], [6.846, 7.045, 15.194], [0.728, 7.376, 12.948]]}, "run_times": ["melt and quench of 2 cells with the learned potential PET-MAD, 64 runs (164 atoms): 2,583 to 5,877 s each on 4 vCPUs (AMD EPYC, Intel Xeon).", "r²SCAN relaxation in VASP, 128 runs (164 atoms): 961 to 6,635 s each on 16 vCPUs (AMD EPYC, Intel Xeon).", "HSE06 single point in VASP, 4 runs (164 atoms): 1,147 to 1,885 s each on 16 vCPUs (AMD EPYC, Intel Xeon)."]}